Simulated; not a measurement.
{"formula": "Hf4GeAs3", "space_group": "P-3m1", "property": "relaxed structure and formation energy", "method": {"name": "r²SCAN", "program": "dft", "known_error": "On compounds other than oxides and halides in our tests, it missed measured formation enthalpies by 0.06 eV per atom and volumes by 1.6% on average. Its competing phases and elements may have used any of our builds. Put on one zero, their energies agreed within 0.13 meV per atom in nine of ten, but about one magnetic run in fifty ended in another state."}, "notes": ["A learned potential took the relaxation's first steps, and DFT finished it. No distortion of lower symmetry was looked for, except any that an order of spins or orbitals brings, so the crystal may be unstable against one.", "The values with spin–orbit coupling rest on a further run, with no atom moved. All the others leave it out.", "The hull is built from a list of measured and predicted phases of these elements, in the same method. Most of those were relaxed by a learned potential and then loosely by DFT, which in a few left the potential's cell as it was.", "In our tests the cohesive energies of 22 transition metals missed by 0.4 eV per atom on average, and a compound carries its elements' errors in proportion.", "The states at the Fermi level are averaged over about 0.1 eV.", "A label such as Hf1 counts that element's sites, in the structure's order.", "The formation energy is relative to hcp Hf, diamond Ge and black As (not its usual form).", "Our list of phases has no other structure of this formula, so none was compared."], "values": {"formation_energy_eV_per_atom": -1.048, "energy_above_hull_meV_per_atom": 0, "cohesive_energy_eV_per_atom": 5.79, "band_gap_eV": 0.0, "states_at_fermi_level_per_eV_per_atom": 0.32, "unenhanced_sommerfeld_coefficient_mJ_per_K2_per_mol_of_atoms": 0.76, "density_g_per_cm3": 10.57, "volume_Å3_per_atom": 19.87, "magnetic_order": "none", "formation_energy_with_spin_orbit_eV_per_atom": -1.048, "band_gap_with_spin_orbit_eV": 0.0, "states_at_fermi_level_with_spin_orbit_per_eV_per_atom": 0.33, "dimensions_of_bonding": 3, "is_polar": false, "nearest_neighbours_Å": {"Hf–As": 2.65, "Hf–Ge": 2.66}, "neighbours": {"Hf1": "3 Ge at 2.66 Å, 3 As at 2.76 Å and 10 Hf (1 at 3.36, 3 at 3.73 and 6 at 3.80 Å)", "Hf2": "6 As (3 at 2.65 and 3 at 2.76 Å) and 10 Hf (1 at 3.36, 3 at 3.71 and 6 at 3.80 Å) [HfAs₆ octahedron]", "Ge": "6 Hf at 2.66 Å [octahedron]", "As1": "6 Hf at 2.65 Å", "As2": "6 Hf at 2.76 Å"}, "shortest_distances_of_other_pairs_Å": {"Ge–Ge": 3.8}, "lowest_mixture_of_other_formulas": [{"formula": "HfAs", "space_group": "P6_3/mmc", "share_of_atoms": 0.75, "formation_energy_eV_per_atom": -1.151, "structure_is_from": "the Materials Project"}, {"formula": "Hf5Ge4", "space_group": "Pnma", "share_of_atoms": 0.188, "formation_energy_eV_per_atom": -0.763, "structure_is_from": "the Materials Project"}, {"formula": "HfGe2", "space_group": "Cmcm", "share_of_atoms": 0.062, "formation_energy_eV_per_atom": -0.479, "structure_is_from": "the Materials Project"}], "energy_above_that_mixture_meV_per_atom": -12}, "structure": {"cell": {"a": 3.796, "c": 12.735}, "sites": [["Hf", "2d", "1/3", "2/3", 0.1186], ["Hf", "2d", "1/3", "2/3", 0.3824], ["Ge", "1a", 0, 0, 0], ["As", "1b", 0, 0, 0.5], ["As", "2d", "1/3", "2/3", 0.7495]], "relaxed_in": "r²SCAN", "before_relaxation": {"source": "a guess, made by putting other elements into another crystal's structure, and relaxing or resizing it with learned potentials", "space_group": "P-3m1", "cell": {"a": 3.778, "c": 12.765}, "sites": [["Hf", "2d", "1/3", "2/3", 0.118], ["Hf", "2d", "1/3", "2/3", 0.3834], ["Ge", "1a", 0, 0, 0], ["As", "1b", 0, 0, 0.5], ["As", "2d", "1/3", "2/3", 0.7493]]}}, "notes_on_the_results": {"notes": ["Through its 3 As, Hf1 shares a face with 1 Hf, and corners with 12 Hf (Hf–As–Hf 87 to 133°). Through its 6 As, Hf2 shares a face with 1 Hf, edges with 9 Hf, and corners with 9 Hf (Hf–As–Hf 133 to 180°). That count leaves out Ge.", "The relaxed crystal is itself among the listed phases, one built by analogy with a form of Hf₄As₃P.", "No lower state came from starting with parallel spins."]}, "run_times": {"relaxation_and_ground_state": ["The learned potential PET-MAD, first guess at the structure, which DFT may not use (8 atoms): 17 s on 4 vCPUs (AMD EPYC).", "r²SCAN single point, 5 runs (8 atoms): from 9 s (225 k-points, light settings) to 22 s (676 k-points) on 4 vCPUs (AMD EPYC), summing to 76 s.", "r²SCAN relaxation (8 atoms, 300 k-points, 5 steps): 9 s on 16 vCPUs (AMD EPYC).", "r²SCAN single point with band energies (8 atoms, 324 k-points, bands at 206 k-points): 12 s on 16 vCPUs (AMD EPYC).", "r²SCAN single point with density of states (8 atoms, 144 k-points, 1,152-point k-mesh for the density of states): 21 s on 4 vCPUs (AMD EPYC).", "r²SCAN+SOC single point with density of states (8 atoms, 144 k-points, 1,152-point k-mesh for the density of states): 26 s on 16 vCPUs (AMD EPYC).", "Together these used 20 vCPU-minutes."]}}